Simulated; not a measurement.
{"formula": "RbSrAs", "space_group": "P4/nmm", "property": "electric field gradients and quadrupole couplings", "method": {"name": "r²SCAN+rVV10", "program": "dft", "known_error": "In our tests on 74 crystals, 83 quadrupole couplings of various elements lay typically 10% from the measured ones, and within 25% four times in five, though small ones can be far off."}, "notes": ["The gradients are for atoms at rest. Vzz is the tensor's principal value of largest size. A coupling is the size of eQVzz/h, for the isotope's tabulated quadrupole moment Q (Stone, IAEA, INDC(NDS)-0833, 2021).", "The remaining notes are on the crystal's structure and ground state.", "The gap in r²SCAN+rVV10 is typically 20 to 30% too narrow, by our tests."], "caution": "The crystal's structure or ground state is in some doubt; see the notes after the results.", "structure": {"origin_choice": 2, "cell": {"a": 5.409, "c": 7.957}, "sites": [["Rb", "2c", 0.25, 0.25, 0.3802], ["Sr", "2a", 0.75, 0.25, 0], ["As", "2c", 0.25, 0.25, 0.8077]], "relaxed_in": "r²SCAN+rVV10", "starting_structure": "a calculated one, made by putting other elements into a structure from the Materials Project or the Crystallography Open Database and relaxing it with the learned potential PET-OMat"}, "values": {"sites": {"Rb": {"Vzz_1e21_V_per_m2": -2.36, "asymmetry": 0.0, "isotope": "87Rb", "quadrupole_coupling_size_MHz": 7.6, "highest_NQR_line_MHz": 3.8}, "Sr": {"Vzz_1e21_V_per_m2": 4.08, "asymmetry": 0.0, "isotope": "87Sr", "quadrupole_coupling_size_MHz": 30.1, "highest_NQR_line_MHz": 5.01}, "As": {"Vzz_1e21_V_per_m2": 3.05, "asymmetry": 0.0, "Vzz_axis": "along c (towards a neighbouring Rb)", "isotope": "75As", "quadrupole_coupling_size_MHz": 23.0, "highest_NQR_line_MHz": 11.5}}}, "ground_state": {"method": "r²SCAN+rVV10", "program": "dft", "energy_above_hull_meV_per_atom": 26, "magnetic_order": "none"}, "notes_on_the_results": {"notes": ["By Löwdin's projections, As's p orbital along the axis of Vzz holds 1.42 electrons, and the two across it 1.45 each on average. These counts move charge from anions to cations, so they compare only between sites with like neighbours, and to about 0.03 electron. In our tests an imbalance of under 0.2 electron followed the gradient poorly.", "The remaining notes are on the crystal's structure and ground state.", "The crystal lies 26 meV per atom above another structure of this formula, one from OQMD in space group Pnma."]}, "run_times": {"this_property": ["r²SCAN+rVV10 single point with electric field gradients (6 atoms, 150 k-points): 13 s on 4 vCPUs (Intel Xeon).", "r²SCAN+rVV10 single point (6 atoms, 150 k-points): 23 s on 4 vCPUs (Intel Xeon).", "Together these used 2.4 vCPU-minutes."]}}